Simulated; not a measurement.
{"formula": "Bi3SbTe6", "space_group": "R-3m", "property": "lattice thermal conductivity", "of": {"temperature_K": 600}, "method": {"name": "the phonons' Boltzmann equation with three-phonon, four-phonon and isotope scattering, and wave-like tunnelling between branches, on forces from r²SCAN+rVV10", "program": "The DFT code, phono3py 4.13 and FourPhonon 1.3, with our own scripts for the force constants", "known_error": "Our test against measurement left out runs that failed such a check."}, "notes": ["The conductivity is the ordered model's. Scattering by disorder is left out, so the disordered alloy's may be several times lower, above all where it mixes unlike masses.", "Wavevectors q are in the reciprocal axes of the conventional cell.", "The vibrations are calculated without spin–orbit coupling, which can shift them with such heavy atoms.", "The remaining notes are on the crystal's structure and ground state.", "The ground state's band edges weren't searched for again with spin–orbit coupling, so its gap with that may be too wide. The ground state's two gaps alone don't show whether spin–orbit coupling has inverted the bands.", "Without spin–orbit coupling, the gap in r²SCAN+rVV10 of a compound of Pb, Bi or Po can be far wider than the real one, as it is in PbTe and Bi₂Te₃.", "With spin–orbit coupling a gap in r²SCAN+rVV10 is usually too narrow, unless the bands are inverted, so it needn't be nearer the real one than the gap without."], "caution": "Some of these results are doubtful; see the notes after them.", "values": {"conductivity_W_per_m_K": null}, "structure": {"cell": {"a": 8.737, "c": 31.327}, "sites": [["Bi", "18h", 0.1659, 0.8341, 0.7316], ["Sb", "6c", 0, 0, 0.3972], ["Te", "3a", 0, 0, 0], ["Te", "6c", 0, 0, 0.2126], ["Te", "9e", 0.5, 0, 0], ["Te", "18h", 0.162, 0.838, 0.5481]], "relaxed_in": "r²SCAN+rVV10", "starting_structure": "an ordered model of a disordered alloy, made by putting other elements into a structure from the Materials Project or the Crystallography Open Database and relaxing it with the learned potential PET-OMat"}, "ground_state": {"method": "r²SCAN+rVV10", "program": "dft", "energy_above_hull_meV_per_atom": 0, "magnetic_order": "none"}, "notes_on_the_results": {"notes": ["The conductivity isn't settled, since much of the heat would pass by tunnelling between modes, which this method overestimates in a crystal of weakly bound layers, chains or molecules.", "The solution itself came to 0.69 W/(m K), as a mean over directions. That and the figures below may be far off, and count as no values. The force constants were fitted to the forces in 70 randomly displaced supercells, with Born charges found by perturbation theory with r²SCAN.", "By direction, the solution came to 0.87 W/(m K) in the plane of a and b, and 0.35 along c. The lowest isn't settled, since much of it is tunnelling between modes, which this method overestimates across weakly bound layers or chains.", "The heat capacity is 1.20 MJ/(m³ K). In displacements as large as classical thermal motion's, the cubic forces are 30% of the harmonic ones. The strongest bonds set that figure, which says little of a loosely held atom. Over all the modes, most of which carry little heat, the phonons' widths are on average 6.3% of their frequencies. Four-phonon collisions make 12% of the scattering of those that carry the heat.", "Half of the heat is carried by phonons below 21 cm⁻¹, and nine tenths below 55, in a spectrum that reaches 154. Half is carried by free paths of over 16 nm, in modes that hold 0.80% of the heat capacity. Half is carried by phonons that are faster than 1.3 km/s, and half by those that live longer than 12 ps. These medians follow whichever modes still carry the heat, so more scattering can raise them.", "By frequency, in steps of 10 cm⁻¹ from zero, the shares of the heat are 15, 32, 29, 9, 4, 3, 1, 1, 1 and 1%, with 4% above 100. By branch, counted from the lowest at each wavevector, the first 6 carry 30, 23, 27, 1, 1 and 1%, and the other 54 together 16%.", "These are the 8 modes with the largest shares of the heat on this mesh of 441 wavevectors, each with its number of equivalent wavevectors, its frequency, speed and lifetime, and their joint share: branch 3 at q = (1/7, 0, 0), ×6, 19 cm⁻¹, 2.9 km/s, 18 ps, 5.2%; branch 3 at q = (0, 1/7, 1/3), ×6, 18 cm⁻¹, 2.5 km/s, 26 ps, 4.8%; branch 3 at q = (0, 0, 1/3), ×2, 8 cm⁻¹, 2.0 km/s, 150 ps, 3.8%; branch 1 at q = (1/7, 0, 0), ×6, 10 cm⁻¹, 1.7 km/s, 31 ps, 3.4%; branch 2 at q = (1/7, 0, 1/3), ×6, 10 cm⁻¹, 1.4 km/s, 57 ps, 3.2%; branch 1 at q = (1/7, 0, 1/3), ×6, 9 cm⁻¹, 1.2 km/s, 67 ps, 2.8%; branch 2 at q = (1/7, 0, 0), ×6, 11 cm⁻¹, 1.7 km/s, 26 ps, 2.7%; branch 3 at q = (1/7, 0, 1/3), ×6, 21 cm⁻¹, 2.6 km/s, 13 ps, 2.5%. The modes nearest Γ also stand for the longer waves that the mesh misses, so their shares, and those of the lowest frequencies, depend on the mesh.", "It would be 11% higher without four-phonon scattering, the same with one isotope of each element, and 1% lower by relaxation times, which treat every collision as resisting the flow. Tunnelling between modes gives 29% of it, or 0.20 W/(m K), which is left out of the shares of the heat above. Tunnelling isn't calculated again for any figure in grains, with one isotope or without four-phonon scattering. Our own correction for the longest sound waves, which phono3py's mesh samples poorly, gives 9% of the conductivity. In grains of 100 nm, whose walls scatter every phonon, it is 0.58 W/(m K), or 84% as much.", "At 600 K its phonons are strongly damped. Heat then also shifts their frequencies, which is left out, and can change the value by a third or more.", "A separate calculation of its harmonic spectrum, by frozen waves, found no imaginary mode at its own wavevectors."]}, "run_times": {"this_property": ["Drawing of randomly displaced supercells: 1 s on 4 vCPUs (Intel Xeon).", "r²SCAN+rVV10 single point, 74 runs: from 20 s (60 atoms, 4 k-points) to 3.1 min (100 atoms, 4 k-points) on 16 vCPUs, summing to 98 min.", "r²SCAN DFPT permittivity and Born charges with their ground state (20 atoms, 108 k-points, 108-point k-mesh for the density and further k-points of its own for the field's response): 6.7 min on 16 vCPUs (AMD EPYC).", "phono3py and FourPhonon, phonon Boltzmann transport with three-phonon scattering and randomly sampled four-phonon processes, after a fit of force constants to given forces (20 atoms, 441 three-phonon q-points): 7.8 min on 16 vCPUs (Intel Xeon).", "Together these used 30 vCPU-hours."]}}